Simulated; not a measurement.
{"formula": "K2MgH4", "space_group": "I4/mmm", "property": "point defect", "of": {"defect": "Cu on Mg's site"}, "method": {"name": "HSE06 supercell at one k-point, with the atoms held where r²SCAN left them after a search in PBEsol, and corrected for its size", "program": "VASP 6.6.1, with our DFT code for the band gap and the permittivities, and pydefect 0.10.1 for the correction", "known_error": "Twelve levels of V to Ni in five semiconductors, none an oxide or halide, lay 0.2 eV too near the valence band on average and up to 0.75."}, "notes": ["Charges from +3 to −3 were calculated, in a supercell of 63 atoms whose images lie 10.9 Å apart. There, at one mean-value k-point, away from Γ, VASP relaxed 25 defect structures with PBEsol, and then, with r²SCAN, the best at each charge that the defect held. A relaxation stops, often at its first step in the second functional, once it is predicted to gain under 4 meV more in the first or 8 meV in the second, and that gain is counted. One that runs out of steps may have up to 50 meV left. The size correction (after Kumagai and Oba) uses a static permittivity of 6.4 to 7.6 by axis.", "VASP then ran HSE06 on five of the defect's structures and on the perfect cell, with the atoms held. Those are the states that were stable in r²SCAN or might become so, with any other spin that lay lowest in PBEsol but that neither of the two could hold, and the hybrid hasn't tested any other charge. The valence-band top is the perfect cell's highest level, moved by r²SCAN's step from its k-point to the true top, and the gap of 4.5 eV is HSE06's by our DFT code.", "Where Cu has a partly filled d or f shell, its levels are less sure, since its structures and spins come from semilocal functionals, and a hybrid too can misplace such a shell.", "The remaining notes are on the crystal's structure and ground state.", "The gap in r²SCAN is typically 20 to 30% too narrow, by our tests."], "caution": "Some of these results are doubtful; see the notes after them.", "structure": {"cell": {"a": 4.009, "c": 13.529}, "sites": [["K", "4e", 0, 0, 0.3558], ["Mg", "2a", 0, 0, 0], ["H", "4c", 0, 0.5, 0], ["H", "4e", 0, 0, 0.1479]], "relaxed_in": "r²SCAN", "starting_structure": "a measured one, of the deuterated compound, from the Crystallography Open Database"}, "values": {"host_band_gap_eV": 4.51, "stable_charges": [3, 2, 1, 0, -1], "further_charges_may_be_stable": true, "transition_levels": [{"charges": "+3/+2", "above_valence_band_eV": 0.63, "below_conduction_band_eV": 3.88}, {"charges": "+2/+1", "above_valence_band_eV": 0.79, "below_conduction_band_eV": 3.72}, {"charges": "+1/0", "above_valence_band_eV": 2.44, "below_conduction_band_eV": 2.07}, {"charges": "0/-1", "above_valence_band_eV": 2.7, "below_conduction_band_eV": 1.81}]}, "ground_state": {"method": "r²SCAN", "program": "our DFT code", "energy_above_hull_meV_per_atom": 0, "magnetic_order": "none"}, "notes_on_the_results": {"notes": ["As the Fermi level rises through the gap, the defect's charge goes from +3 to +2, then +1, then 0, then −1. (+3/+2) lies 0.63 eV above the valence-band top and 3.88 eV below the conduction-band bottom. (+2/+1) lies 0.79 eV above the valence-band top and 3.72 eV below the conduction-band bottom. (+1/0) lies 2.44 eV above the valence-band top and 2.07 eV below the conduction-band bottom. (0/−1) lies 2.70 eV above the valence-band top and 1.81 eV below the conduction-band bottom.", "Counting from the valence-band top, the study from r²SCAN's energies, in the same gap, has (+3/+2) at 0.63 eV; (+2/+1) at 0.74 eV; (+1/0) at 2.42 eV; (0/−1) at 2.77 eV.", "At a charge of −1, it has 4 H at 1.77 to 1.91 Å, where Mg had 6 H at 2.00 Å (of which 2 H are now 2.22 to 2.39 Å away), and lies 0.3 Å off the site. At a charge of 0, with one unpaired electron and 65% of the atoms' spin on one Cu, it has 5 H at 1.66 to 1.99 Å, where Mg had 6 H at 2.00 Å (of which 1 H is now 2.22 Å away). At a charge of +1, it has 5 H at 1.62 to 1.80 Å, where Mg had 6 H at 2.00 Å (of which 1 H is now 2.64 Å away), and lies 0.4 Å off the site, and one H atom has moved 2.5 Å off its site, and two H have formed a bond of 0.87 Å. At a charge of +2, with one unpaired electron and 62% of the atoms' spin on one Cu, it has 5 H at 1.59 to 1.91 Å, where Mg had 6 H at 2.00 Å (of which 1 H is now 2.73 Å away), and lies 0.6 Å off the site, and one H atom has moved 2.3 Å off its site, and two H have formed a bond of 0.81 Å. At a charge of +3, it has 5 H at 1.50 to 1.89 Å, where Mg had 6 H at 2.00 Å (of which 1 H is now 2.68 Å away), and lies 0.3 Å off the site, and 2 H atoms have moved 2.3 Å off their sites, and two H have formed a bond of 0.80 Å.", "At a charge of +2, HSE06 leaves a force of 1.2 eV/Å, net of any in the perfect cell, on an atom, so that state might gain up to some tenths of an eV by relaxing.", "No charge more positive than +3 was calculated, though it may reach one, so a level may be missing. Each charge's spin was chosen at a k-point that splits degenerate levels, and in PBEsol unless another came close there, so a higher one may be the true one. Only the nearest neighbours are listed, so longer bonds may be left out.", "The charge +2 is stable by only 0.08 eV, which is within this method's error, so it may not be stable at all. HSE06 often makes so wide a gap too narrow, by a few tenths of an eV or, in the widest, by over 2 eV, so levels may lie further from one edge or both than is given, and one just inside the true gap may be missed."]}, "run_times": {"this_property": ["Our DFT code, r²SCAN single point (7 atoms, 100 k-points): 4 s on 4 vCPUs (AMD EPYC).", "Our DFT code, HSE06 single point with band energies (7 atoms, 75 k-points, bands at 5 k-points): 17 s on 16 vCPUs (AMD EPYC).", "Our DFT code, r²SCAN single point with band energies (7 atoms, 147 k-points, bands at 4 k-points): 4 s on 4 vCPUs (AMD EPYC).", "Our DFT code, r²SCAN DFPT Γ-point phonons, permittivity and Born charges with their ground state (7 atoms, 100 k-points, further k-points of its own for the field's response): 17 s on 4 vCPUs (AMD EPYC).", "pydefect, finite-size charge corrections, 30 runs: 2 to 3 s each on 4 vCPUs, summing to 67 s.", "Its runs, timed or not, include those on the perfect crystal, and the semilocal search for the defect's structures."]}}